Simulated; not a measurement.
{"formula": "Ba6Bi2NS", "space_group": "Fm-3m", "property": "orbital make-up of the electronic states", "method": {"name": "r²SCAN+rVV10, with Löwdin's projections of the states", "program": "our DFT code", "known_error": "In our tests on 61 crystals, our DFT code and VASP agreed within 0.05 eV on a centre and 1 point on a share nine times in ten, but another choice of orbitals often changes a share by 10 to 60% of itself, and typically moves a centre by 0.1 eV, or by 0.3 for an early metal's d and 0.7 for a metal's p."}, "notes": ["Our DFT code projects the states on free atoms' orbitals, made orthogonal by Löwdin's method, and our own script averages over energy, so counts and shares are approximate.", "A shell's centre is the mean energy of the middle 80% of its filled states, over all its element's atoms, and its marks are the means around their 10% and 90% points. Its count includes its share of the bonds, so a formally empty shell has one too.", "What a shell has below the lowest energy that is counted, as in the 2s bands of N, O and F, is left out, so its count can be short.", "Energies are from the Fermi level, and states are counted down to −12 eV, or −17 for Ba 5p and Bi 6s. A shell may have gaps between its marks, so its centre is a mean and needn't be a level. Weight in a distant band can pull a mark far out, and the centre too.", "Densities of states are of both spins, and are converged to about 5%, except beside narrow peaks and in dips. Those at the Fermi level are averaged over about 0.1 eV, so beside a steep edge they take in its tail.", "The rest of the states lies in shells that aren't named, such as most elements' outer s, or in no orbital, as between the atoms. Most metals' empty p shells aren't projected on, so their neighbours' counts and shares take in part of that weight.", "The empty d shell of Ba is projected on for the shares, and not for the counts.", "The d shell of Ba is wide enough to take in part of the neighbours' states, so its weight at the Fermi level can be too high.", "These states are calculated without spin–orbit coupling, which would split Ba 5p and Bi 6p."], "values": {"filled_shells": {"Ba 5p": {"electrons_per_atom": 6.0, "centre_eV": -14.72, "lower_mark_eV": -15.3, "upper_mark_eV": -13.9}, "Bi 6s": {"electrons_per_atom": 1.9, "centre_eV": -10.78, "lower_mark_eV": -10.8, "upper_mark_eV": -10.7}, "Bi 6p": {"electrons_per_atom": 4.7, "centre_eV": -2.28, "lower_mark_eV": -2.8, "upper_mark_eV": -1.9}, "N 2p": {"electrons_per_atom": 4.8, "centre_eV": -2.33, "lower_mark_eV": -3.2, "upper_mark_eV": -2.1}, "S 3p": {"electrons_per_atom": 5.3, "centre_eV": -4.3, "lower_mark_eV": -4.5, "upper_mark_eV": -3.2}}, "states_at_the_fermi_level_per_eV_per_atom": 0.47, "mean_states_per_eV_per_atom_in_ranges_from_the_fermi_level": {"−1.5 to 0 eV": 0.067, "−0.3 to 0 eV": 0.29, "0 to 0.3 eV": 0.62, "0 to 1.5 eV": 1.07}, "shares_at_the_fermi_level_percent": {"Ba 5d": 89, "Bi 6p": 2, "Bi 6s": 1, "the rest": 7}, "states_at_the_fermi_level_per_eV_per_atom_of_its_element": {"Ba 5d": 0.7, "Bi 6s": 0.025, "Bi 6p": 0.044, "N 2p": 0.023, "S 3p": 0.013}}, "structure": {"cell": {"a": 11.422}, "sites": [["Ba", "24e", 0.2361, 0, 0], ["Bi", "8c", 0.25, 0.25, 0.25], ["N", "4a", 0, 0, 0], ["S", "4b", 0.5, 0.5, 0.5]], "relaxed_in": "r²SCAN+rVV10", "starting_structure": "a calculated one from the Alexandria database"}, "ground_state": {"method": "r²SCAN+rVV10", "program": "our DFT code", "energy_above_hull_meV_per_atom": 102, "magnetic_order": "none"}, "notes_on_the_results": {"notes": ["Within 1.5 eV of the Fermi level the density of states, per eV and atom and averaged over about 0.1 eV, is highest (1.71) at the upper end of that range. Unaveraged, it is under 0.002, as in a gap or a very light band, from about −1.45 to −0.55 eV."]}, "run_times": {"this_property": ["Our DFT code, r²SCAN+rVV10 single point with density of states, 2 runs (10 atoms, 6×6×6 k-mesh, 10×10×10 k-mesh for the density of states): 16 to 31 s each on 16 vCPUs.", "Of these, the runs added for the analysis of the shells (methods run: r²SCAN+rVV10) used 8.3 vCPU-minutes.", "Of these, the runs added for the analysis of the Fermi level (methods run: r²SCAN+rVV10) used 4.3 vCPU-minutes.", "A calculation may also rest on runs that weren't added for it."]}}